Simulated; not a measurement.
{"film": "amorphous In–Ga oxide (In:Ga = 1:2)", "defect": "an oxygen vacancy", "method": "Plane-wave PAW DFT in VASP 6.6.1, with the potentials In_d, Ga_d_GW, Zn, O and H, at 450 eV, in a periodic amorphous cell of about 72 metal atoms, made self-consistent at the one k-point (¼, ¼, ¼). Each run begins with a rough one in PBEsol, which in a charged cell gives a BRMIX warning, as it starts from neutral atoms. Every run is a single point at a structure that r²SCAN relaxed in our DFT code, in a cell that a learned potential had quenched. A defect's structure is a minimum from a search about one site. It needn't be the lowest there, nor its charge the stable one. The cell has one defect for about 100 O, and a uniform background cancels any charge. Its O are matched to the perfect film's by the least movement, which also names any vacant site, and a distance from the defect is from the nearest of that site and its H. The O K edge is the absorption of X-rays by one O's 1s electron, in the dipole approximation, as the mean of three polarisations. The cell is made self-consistent, without spin, with a whole 1s electron or half of one taken from that O and from the cell, in the meta-GGA r²SCAN or LAK. With that density held, the empty levels are found at four special k-points. A line's energy is its level, plus the cost in total energy of the whole hole in the same functional, plus one constant for each method, which puts crystalline ZnO's highest peak at 537.6 eV, the median of seven published spectra, which span 1.1 eV. Lines are Gaussians, 1 eV wide at half height, and there are no vibrations or excitations of a second electron. Everything is for 528 to 548 eV. The edge is where the cross-section first reaches 0.25 Mb, the mean energy is weighted by it, and a peak is a maximum that stands out by 3% of the highest. An initial-state shift is the depth of r²SCAN's 1s level with no hole, less the mean in the perfect cell. For that, the levels of the half of the atoms that lie furthest from the defect are aligned with the perfect cell's. The O is the hydroxyl's, or at a vacancy the one within 4 Å whose level the vacancy changes most, up or down. It's compared with the O at the same site of the perfect film. A film's spectrum would be the mean over all its O. The initial-state shifts aren't corrected for the charged defect's periodic images or background. In, Ga and Zn count as bonded to O within 2.65, 2.35 and 2.5 Å, and to H within 2.45, 2.2 and 2.25, and H to O within 1.3.", "film's_making": "The film is modelled by 8 cubic, periodic and stoichiometric cells of 180 atoms, with no surface and no hydrogen of their own. A learned potential cooled each from a melt, at 10 K/ps from 1,900 to 700 K, at no pressure. r²SCAN relaxed the cells to zero pressure, though a cube keeps a shear stress of about 1 GPa, and aged them: it put a vacancy (neutral, and +2) or a proton at each O, or a hydride beside each metal atom, relaxed, undid that and relaxed again, and kept any form that was over 0.04 eV lower with no O–O or metal–metal bond. A wider search can still find lower ones. A sputtered or ALD film isn't made so, and its structure may differ.", "known_errors": "At three sites in r²SCAN with a whole hole, a 3×3×3 mesh in place of the four k-points changed the cross-section by 1% on average, and moved the edge and peaks by at most 0.1 eV, though a faint peak can come or go. No larger cell was tried, and no second code has repeated a spectrum.", "lab_check": "Six measured peaks of crystalline β-Ga₂O₃, In₂O₃ and Mg(OH)₂ were compared with our nearest ones. On the scale that we had fixed beforehand, from the highest peaks of ZnO and MgO, r²SCAN's with a whole hole were 1.0 eV off on average, or 30% of the peaks' spacing, which misses our bar of 15%. That matched different peaks of MgO, so after seeing the spectra we set the scale here on ZnO alone. On it the miss is 0.5 eV (15%) with a whole hole in either functional, which is no fresh test. Half a hole does as well on the oxides, but gives no separate first peak in the hydroxide. The heights weren't checked, and we found no measured spectrum of a film like these or of a defect.", "series": "O K edges: oxygen vacancies in amorphous In–Ga oxide (In:Ga = 1:2)", "cell": {"name": "cell 6, site 169", "atoms_with_no_defect": "In24 Ga48 O108", "side_Å": 13.07, "film's_density_g/cm³": 5.82}, "charge": "+2", "metals_about_the_vacant_site_in_the_perfect_film": "Ga3", "atoms_within_4_Å_of_the_defect_or_described_below,_by_their_numbers_in_this_cell,_xyz_in_Å": "the vacant site: 0.00 0.00 0.00; O 131: 0.98 -1.02 1.11; Ga 70: 1.76 -0.27 -0.40; Ga 37: -0.18 -0.05 2.10; O 115: -0.59 2.40 -0.38; O 157: 1.52 0.80 -1.95; O 145: 1.06 -1.99 -1.37; O 152: 2.13 1.51 0.45; O 83: -1.87 0.52 1.82; Ga 53: 0.04 1.90 -2.06; O 159: -1.50 -2.37 0.50; O 101: -1.42 -1.39 -2.37; In 0: 0.48 -3.06 0.46; O 112: 0.94 1.13 3.04; Ga 29: 0.95 3.33 0.22; Ga 67: -2.33 -2.32 -1.14; O 128: -1.06 1.20 -3.29; O 142: 3.50 -0.87 -0.67; O 132: -0.66 -1.13 3.56; Ga 40: 0.22 -2.22 -3.09; Ga 35: 2.42 1.97 2.26; Ga 58: -3.41 1.44 1.44", "about_this_form": ["A wider search in r²SCAN has since found a lower form at this site and charge."], "O": "atom 157", "is": "the most changed O within 4 Å", "neighbours_(and_how_many_O_each_metal_has)": "Ga at 1.85 Å (4 O), Ga at 1.90 Å (5 O), In at 2.11 Å (5 O)", "from_the_defect_Å": 2.6, "in_the_perfect_film": "Ga at 1.90 Å (4 O), Ga at 2.02 Å (6 O), In at 2.08 Å (5 O), In at 2.49 Å (6 O)", "moved_from_there_Å": 0.15, "initial-state_shift_in_r²SCAN_eV": 0.33, "of_which_the_change_from_the_perfect_film_eV": 0.54, "absorption_in_the_perfect_film": {"cross-section_in_Mb_at_every_0.5_eV_from_528_eV": {"r²SCAN, whole hole": "0.00 0.00 0.00 0.00 0.00 0.00 0.01 0.05 0.14 0.29 0.48 0.73 1.04 1.18 1.04 0.83 0.75 0.81 0.78 0.70 0.73 0.84 0.88 0.75 0.66 0.60 0.50 0.42 0.38 0.38 0.39 0.40 0.37 0.33 0.32 0.32 0.34 0.35 0.34 0.32 0.33", "r²SCAN, half a hole": "0.00 0.00 0.00 0.00 0.00 0.01 0.03 0.08 0.16 0.29 0.44 0.65 0.88 1.00 0.97 0.90 0.94 0.97 0.87 0.85 0.91 1.03 1.06 0.99 0.92 0.80 0.66 0.55 0.53 0.53 0.52 0.48 0.42 0.39 0.39 0.39 0.39 0.39 0.38 0.39 0.42", "LAK, whole hole": "0.00 0.00 0.00 0.00 0.00 0.00 0.02 0.06 0.15 0.30 0.47 0.71 1.02 1.17 1.05 0.83 0.72 0.78 0.74 0.65 0.68 0.79 0.83 0.71 0.63 0.58 0.49 0.41 0.37 0.38 0.39 0.40 0.38 0.34 0.31 0.32 0.33 0.34 0.33 0.32 0.33"}, "peaks_in_eV_(and_Mb)": {"r²SCAN, whole hole": "534.5 (1.18), 536.6 (0.82), 538.8 (0.89)", "r²SCAN, half a hole": "534.6 (1.00), 536.3 (0.98), 538.8 (1.07)", "LAK, whole hole": "534.5 (1.17), 536.6 (0.78), 538.9 (0.84)"}, "edge_eV": {"r²SCAN, whole hole": 532.38, "r²SCAN, half a hole": 532.36, "LAK, whole hole": 532.35}, "mean_energy_eV": {"r²SCAN, whole hole": 538.66, "r²SCAN, half a hole": 539.02, "LAK, whole hole": 538.66}}, "absorption_with_the_defect": {"cross-section_in_Mb_at_every_0.5_eV_from_528_eV": {"r²SCAN, whole hole": "0.00 0.00 0.00 0.00 0.00 0.00 0.00 0.01 0.05 0.16 0.42 0.86 1.26 1.49 1.37 0.91 0.62 0.55 0.51 0.45 0.47 0.52 0.56 0.60 0.62 0.64 0.69 0.69 0.63 0.53 0.44 0.40 0.41 0.42 0.39 0.40 0.40 0.41 0.40 0.38 0.35", "r²SCAN, half a hole": "0.00 0.00 0.00 0.00 0.00 0.00 0.01 0.03 0.08 0.17 0.34 0.61 0.96 1.31 1.46 1.28 0.99 0.81 0.64 0.57 0.58 0.58 0.61 0.67 0.72 0.79 0.84 0.84 0.76 0.64 0.55 0.52 0.54 0.50 0.48 0.49 0.51 0.49 0.45 0.40 0.40", "LAK, whole hole": "0.00 0.00 0.00 0.00 0.00 0.00 0.00 0.01 0.06 0.19 0.48 0.91 1.24 1.44 1.28 0.83 0.58 0.52 0.49 0.45 0.46 0.49 0.53 0.58 0.60 0.62 0.65 0.65 0.59 0.50 0.42 0.39 0.40 0.42 0.41 0.40 0.41 0.41 0.40 0.37 0.34"}, "peaks_in_eV_(and_Mb)": {"r²SCAN, whole hole": "534.6 (1.51), 541.2 (0.70)", "r²SCAN, half a hole": "535.0 (1.46), 541.3 (0.85)", "LAK, whole hole": "534.6 (1.45), 541.2 (0.66)"}, "edge_eV": {"r²SCAN, whole hole": 532.71, "r²SCAN, half a hole": 532.77, "LAK, whole hole": 532.63}, "mean_energy_eV": {"r²SCAN, whole hole": 538.98, "r²SCAN, half a hole": 539.3, "LAK, whole hole": 538.96}}, "change_from_the_perfect_film_eV": {"edge": {"r²SCAN, whole hole": 0.34, "r²SCAN, half a hole": 0.42, "LAK, whole hole": 0.28}, "mean energy": {"r²SCAN, whole hole": 0.32, "r²SCAN, half a hole": 0.27, "LAK, whole hole": 0.3}}, "run_times": ["r²SCAN ground state, with core levels and field gradients, in VASP, 2 runs (179 to 180 atoms): 742 to 927 s each on 16 vCPUs (AMD EPYC, Intel Xeon).", "r²SCAN single point with a core hole, and its absorption at that density, in VASP, 2 runs (179 to 180 atoms): 2,476 to 2,811 s each on 16 vCPUs (AMD EPYC, Intel Xeon).", "r²SCAN single point with half a core hole, and its absorption at that density, in VASP, 2 runs (179 to 180 atoms): 1,943 to 3,260 s each on 16 vCPUs (AMD EPYC, Intel Xeon).", "LAK single point with a core hole, and its absorption at that density, in VASP, 2 runs (179 to 180 atoms): 4,140 to 5,081 s each on 16 vCPUs (Intel Xeon).", "LAK ground state, with core levels and field gradients, in VASP, 2 runs (179 to 180 atoms): 808 to 842 s each on 16 vCPUs (AMD EPYC, Intel Xeon)."]}